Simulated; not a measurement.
{"material": "amorphous SiO₂/largely crystalline HfO₂ with an oxide layer of 50% Ce and 50% Ga", "family": "dipole layers between amorphous silica and largely crystalline hafnia", "design": {"dopant": "Ce", "codopant": "Ga", "share": 50}, "added_cations_1e14_per_cm2": {"Ce": 3.63, "Ga": 3.63}, "method": "Learned potentials made this structure. NEP89 quenched the two films, and PET-MAD relaxed them, and then, with every mass set to 25 u, melted the middle of the stack at 5000 K, held it at 3200 K for 4.5 ps, cooled it to 1400 K in 9 ps and then to 100 K, and relaxed it. r²SCAN at 500 eV (PAW, Γ point, dipole correction) then relaxed it for up to 12 steps, towards 0.12 eV/Å. Atoms tagged 0 stayed where the potentials put them, and those tagged 2 moved as one body. The undoped stacks' and crystalline oxides' values were calculated beforehand in the DFT code, with the same PAW files. A threshold shift is the vacuum step of a blank, which is the same stack with a layer of HfO₂, less this stack's.", "check_against_measurements": "This method missed its check: for six elements, differences between mean shifts were 0.32 V off, where 0.25 was allowed and predicting no change gives 0.44. That supports a large change's direction, and not its size. The other quantities are unchecked. No measured shift was compared for Ce. No measured shift was compared for Ga.", "limits": "There is no silicon channel, gate metal or fixed charge, and the layer was put at the interface by hand. The potentials have no explicit long-range electrostatics. PET-MAD's energies favour large dipoles more than r²SCAN's do, so it probably exaggerates differences between layers. The slab's free faces can set its gap. The melt's height is fixed by an assumed volume for each oxide, which the added thickness mostly repeats.", "note": "This is one small glass. Its step scatters from glass to glass by 0.6 to 1.2 V, depending on the layer, so only the mean of many is a prediction. A state's shares are as the DFT code divides it among the atoms, and another division would give other shares.", "zero_of_the_shifts": "The blank only adds HfO₂ to HfO₂, which should shift nothing, yet its vacuum step lies 0.26 ± 0.05 V from that of the stack with no layer, for an unknown cause. So the zero of these shifts is unsure by about that much, and those from the blank were mostly more negative than the measured ones. This layer's mean shift is negative from the blank and positive from the stack with no layer, so the calculation doesn't show which way it moves a threshold.", "threshold_shift_of_all_cells_V": {"mean": -0.253, "standard_error": 0.059, "cells": 126, "mean_from_the_stack_with_no_layer": 0.024}, "r2SCAN": {"vacuum_step_hafnia_less_silica_eV": -1.587, "slab_gap_eV": 1.361, "highest_filled_state_shares": {"O": 0.95, "Si": 0.04, "Hf": 0.0, "Ce": 0.01, "Ga": 0.0}, "lowest_empty_state_shares": {"O": 0.05, "Si": 0.0, "Hf": 0.0, "Ce": 0.95, "Ga": 0.0}, "threshold_shift_V": -0.253, "largest_force_left_eV_per_angstrom": 0.115, "dopants": {"Ce": {"effective_coordination_number": 4.66, "oxygen_bond_angstrom": 2.208, "share_of_its_oxygens_on_Si": 0.3, "share_of_its_oxygens_on_Hf": 0.65}, "Ga": {"effective_coordination_number": 4.42, "oxygen_bond_angstrom": 1.889, "share_of_its_oxygens_on_Si": 0.2, "share_of_its_oxygens_on_Hf": 0.6}}, "Si_O_Si_bridges": 42, "oxygens_on_one_Si": 12, "O_O_bonds": 0}, "structure_from_the_learned_potentials": {"cell_angstrom": [10.5, 10.5, 29.0], "elements": "O Si O Si O O Si Si O Si O Si O O O O Si O O O O Si Si O O O Si O O O O O Si O O O O Si O O O O Si O O Si Si Si O O O Si O O Si O O O O O O Si Si O O O O O Si Si Si Si O Hf O O Hf O O O Hf Hf O O O Hf O Hf O Hf O O Hf O O O O Hf O O O O O Hf Hf O O Hf Hf O O Hf Hf O Hf O O Hf O O O O O O O O Hf O Hf O Hf O O O O O O Hf O O O Hf Hf Hf O Ce Ga Ga O Ce Ga O Ga Ce O O O O O Ce O O O O O O", "tags": "0011100001111100010101111001100101010111011010111111001101100000000000111122222221121211112122221211111121212222222221211112222111221212111121111111111111111111111111", "positions_angstrom": [[10.264, 2.8, 5.369], [2.263, 7.018, 6.913], [5.822, 3.158, 9.807], [7.836, 8.976, 14.446], [4.075, 7.322, 10.704], [3.798, 2.827, 8.158], [10.419, 5.594, 7.408], [8.931, 3.667, 5.877], [3.517, 6.931, 5.91], [4.788, 7.235, 12.173], [7.094, 0.857, 10.098], [4.196, 3.342, 9.646], [8.799, 6.542, 10.5], [7.287, 9.93, 13.23], [2.628, 7.058, 8.493], [5.298, 7.05, 7.734], [6.586, 6.3, 8.326], [2.302, 4.949, 18.085], [7.691, 7.498, 8.391], [10.315, 8.483, 10.124], [1.378, 5.684, 6.73], [9.162, 6.282, 13.348], [1.754, 9.982, 13.04], [8.677, 2.836, 9.744], [10.137, 0.586, 10.548], [4.754, 1.205, 6.217], [3.985, 2.627, 6.554], [7.901, 8.977, 10.105], [0.326, 0.208, 13.215], [5.816, 10.239, 8.187], [1.142, 0.468, 5.999], [8.014, 5.394, 12.476], [9.658, 3.0, 8.439], [1.463, 2.709, 12.549], [2.437, 2.69, 6.005], [3.793, 0.893, 15.612], [10.167, 6.987, 8.185], [7.364, 6.199, 11.162], [3.649, 4.878, 9.749], [9.378, 5.155, 14.484], [7.506, 3.908, 5.091], [4.324, 5.863, 12.882], [7.311, 10.106, 9.07], [3.308, 9.922, 7.309], [8.57, 7.627, 13.974], [5.055, 7.336, 6.146], [10.214, 10.1, 9.316], [9.011, 7.621, 9.319], [6.516, 5.688, 9.853], [8.582, 3.509, 16.375], [8.864, 10.258, 8.323], [0.742, 7.611, 11.339], [1.452, 8.335, 6.405], [1.031, 9.946, 8.405], [3.044, 6.382, 9.895], [2.304, 9.274, 14.408], [5.306, 8.948, 5.923], [3.469, 2.445, 10.782], [6.397, 7.243, 11.893], [5.923, 6.235, 5.281], [10.247, 4.506, 8.591], [1.723, 9.815, 6.984], [6.281, 4.722, 5.852], [6.855, 5.044, 7.342], [4.933, 3.802, 5.924], [8.547, 2.899, 7.26], [9.44, 5.187, 6.187], [0.447, 2.175, 7.854], [0.943, 2.064, 6.284], [4.836, 10.209, 6.881], [2.978, 2.24, 12.324], [7.18, 2.47, 10.362], [7.93, 2.362, 19.464], [2.674, 1.165, 19.697], [0.688, 6.425, 23.845], [0.683, 8.867, 23.907], [9.438, 2.479, 23.484], [2.434, 6.474, 21.887], [4.183, 6.424, 23.844], [2.435, 1.226, 21.903], [2.434, 7.72, 23.476], [5.815, 6.454, 19.621], [2.971, 0.577, 12.687], [9.434, 9.199, 22.094], [0.281, 7.986, 19.704], [5.937, 2.479, 23.485], [4.266, 5.166, 20.165], [5.98, 1.56, 19.779], [0.654, 9.148, 16.837], [4.306, 4.626, 14.489], [5.931, 6.478, 21.886], [1.627, 8.826, 11.901], [0.687, 5.061, 22.369], [2.435, 3.944, 22.087], [7.686, 8.867, 23.909], [0.685, 3.623, 23.903], [4.339, 7.846, 19.832], [9.435, 7.722, 23.477], [3.924, 3.557, 16.213], [2.468, 2.283, 18.049], [2.322, 7.665, 17.926], [9.146, 0.799, 17.672], [4.183, 2.558, 19.901], [9.557, 6.395, 19.733], [4.185, 10.313, 22.385], [6.032, 0.369, 18.136], [9.438, 6.474, 21.89], [5.589, 6.96, 16.324], [7.686, 10.315, 22.387], [5.936, 3.949, 22.09], [7.686, 1.181, 23.862], [2.436, 2.476, 23.485], [0.685, 10.313, 22.386], [9.439, 3.945, 22.085], [7.688, 5.061, 22.366], [0.688, 1.18, 23.861], [4.183, 8.865, 23.905], [9.174, 0.894, 19.715], [4.186, 1.179, 23.86], [4.309, 8.681, 16.509], [5.255, 5.572, 17.836], [3.81, 6.409, 15.524], [6.201, 5.078, 15.004], [5.936, 9.203, 22.097], [7.689, 3.624, 23.9], [5.936, 1.23, 21.903], [5.934, 7.721, 23.476], [9.582, 5.979, 17.823], [7.81, 3.657, 14.511], [5.94, 2.929, 18.113], [4.185, 5.06, 22.368], [2.434, 9.199, 22.094], [7.659, 5.725, 20.153], [9.436, 1.226, 21.904], [0.905, 1.231, 15.624], [7.683, 6.426, 23.84], [2.774, 10.096, 18.465], [4.065, 3.858, 18.22], [0.542, 5.223, 20.273], [1.017, 6.559, 15.446], [4.184, 3.622, 23.901], [7.42, 2.034, 17.118], [2.302, 7.915, 15.923], [4.734, 9.307, 18.456], [6.535, 8.452, 15.262], [4.726, 10.134, 14.452], [0.581, 2.299, 14.095], [1.17, 9.13, 18.589], [6.772, 2.088, 15.254], [8.786, 0.746, 12.305], [2.529, 2.178, 16.173], [8.792, 9.979, 15.246], [10.168, 0.041, 16.244], [0.227, 4.94, 16.441], [1.618, 6.441, 10.688], [6.251, 7.848, 18.126], [7.642, 10.381, 20.298], [1.48, 3.573, 15.243], [7.366, 2.541, 11.97], [2.411, 6.407, 19.584], [10.42, 6.852, 12.498], [4.005, 2.964, 13.35], [4.549, 8.567, 13.069], [0.702, 0.303, 19.998], [9.27, 2.4, 13.78], [4.404, 0.071, 20.241]]}, "structure_after_r2SCAN": {"cell_angstrom": [10.5, 10.5, 29.0], "elements": "O Si O Si O O Si Si O Si O Si O O O O Si O O O O Si Si O O O Si O O O O O Si O O O O Si O O O O Si O O Si Si Si O O O Si O O Si O O O O O O Si Si O O O O O Si Si Si Si O Hf O O Hf O O O Hf Hf O O O Hf O Hf O Hf O O Hf O O O O Hf O O O O O Hf Hf O O Hf Hf O O Hf Hf O Hf O O Hf O O O O O O O O Hf O Hf O Hf O O O O O O Hf O O O Hf Hf Hf O Ce Ga Ga O Ce Ga O Ga Ce O O O O O Ce O O O O O O", "tags": "0011100001111100010101111001100101010111011010111111001101100000000000111122222221121211112122221211111121212222222221211112222111221212111121111111111111111111111111", "positions_angstrom": [[10.264, 2.8, 5.369], [2.263, 7.018, 6.913], [5.895, 3.216, 9.699], [7.859, 9.14, 14.237], [4.158, 7.434, 10.601], [3.798, 2.827, 8.158], [10.419, 5.594, 7.408], [8.931, 3.667, 5.877], [3.517, 6.931, 5.91], [4.795, 7.315, 12.102], [7.089, 0.881, 10.096], [4.27, 3.399, 9.588], [8.805, 6.571, 10.509], [7.202, 10.08, 13.067], [2.628, 7.058, 8.493], [5.298, 7.05, 7.734], [6.586, 6.3, 8.326], [2.396, 5.177, 17.848], [7.691, 7.498, 8.391], [10.319, 8.504, 10.094], [1.378, 5.684, 6.73], [9.22, 6.409, 13.276], [1.815, 10.134, 12.936], [8.706, 2.822, 9.756], [10.139, 0.592, 10.544], [4.754, 1.205, 6.217], [3.985, 2.627, 6.554], [7.907, 8.986, 10.074], [0.456, 0.47, 13.157], [5.816, 10.239, 8.187], [1.142, 0.468, 5.999], [8.05, 5.442, 12.478], [9.658, 3.0, 8.439], [1.582, 2.844, 12.357], [2.437, 2.69, 6.005], [3.759, 1.018, 15.449], [10.167, 6.987, 8.185], [7.368, 6.232, 11.157], [3.727, 4.93, 9.731], [9.413, 5.345, 14.462], [7.506, 3.908, 5.091], [4.255, 5.943, 12.746], [7.31, 10.132, 9.068], [3.308, 9.922, 7.309], [8.602, 7.807, 13.746], [5.055, 7.336, 6.146], [10.209, 10.119, 9.301], [9.012, 7.631, 9.309], [6.519, 5.714, 9.863], [8.607, 3.673, 16.215], [8.858, 10.306, 8.319], [0.806, 7.693, 11.289], [1.452, 8.335, 6.405], [1.031, 9.946, 8.405], [3.115, 6.431, 9.882], [2.324, 9.425, 14.297], [5.306, 8.948, 5.923], [3.606, 2.451, 10.699], [6.416, 7.273, 11.911], [5.923, 6.235, 5.281], [10.247, 4.506, 8.591], [1.723, 9.815, 6.984], [6.281, 4.722, 5.852], [6.855, 5.044, 7.342], [4.933, 3.802, 5.924], [8.547, 2.899, 7.26], [9.44, 5.187, 6.187], [0.447, 2.175, 7.854], [0.943, 2.064, 6.284], [4.836, 10.209, 6.881], [3.085, 2.322, 12.216], [7.189, 2.493, 10.33], [7.992, 2.473, 19.274], [2.726, 1.337, 19.489], [0.749, 6.55, 23.615], [0.744, 8.992, 23.677], [9.498, 2.604, 23.254], [2.494, 6.599, 21.656], [4.244, 6.549, 23.614], [2.496, 1.352, 21.672], [2.494, 7.845, 23.246], [5.883, 6.623, 19.403], [3.068, 0.669, 12.574], [9.495, 9.324, 21.863], [0.368, 8.118, 19.463], [5.997, 2.604, 23.254], [4.324, 5.321, 19.941], [6.031, 1.676, 19.562], [0.66, 9.328, 16.634], [4.242, 4.725, 14.368], [5.992, 6.603, 21.656], [1.618, 8.977, 11.812], [0.748, 5.186, 22.138], [2.495, 4.07, 21.857], [7.746, 8.992, 23.678], [0.746, 3.748, 23.673], [4.397, 8.004, 19.64], [9.495, 7.848, 23.247], [4.056, 3.649, 16.102], [2.442, 2.535, 17.906], [2.454, 7.946, 17.756], [9.13, 0.909, 17.43], [4.243, 2.692, 19.713], [9.624, 6.546, 19.514], [4.246, 10.438, 22.154], [6.043, 0.503, 17.902], [9.498, 6.6, 21.66], [5.63, 7.072, 16.107], [7.747, 10.44, 22.157], [5.997, 4.074, 21.859], [7.747, 1.306, 23.631], [2.496, 2.602, 23.255], [0.746, 10.438, 22.155], [9.499, 4.07, 21.855], [7.749, 5.186, 22.136], [0.749, 1.305, 23.631], [4.244, 8.99, 23.675], [9.215, 1.0, 19.486], [4.247, 1.304, 23.63], [4.379, 8.848, 16.236], [5.335, 5.718, 17.641], [3.817, 6.536, 15.385], [6.178, 5.239, 14.84], [5.997, 9.328, 21.867], [7.749, 3.749, 23.669], [5.996, 1.356, 21.672], [5.995, 7.846, 23.246], [9.701, 6.08, 17.626], [7.835, 3.863, 14.339], [6.007, 3.082, 17.958], [4.245, 5.186, 22.138], [2.495, 9.324, 21.864], [7.724, 5.881, 19.926], [9.497, 1.351, 21.674], [0.834, 1.615, 15.585], [7.744, 6.551, 23.609], [2.824, 10.353, 18.178], [4.152, 4.022, 18.081], [0.602, 5.362, 20.036], [1.048, 6.677, 15.348], [4.245, 3.747, 23.671], [7.467, 2.201, 16.919], [2.348, 8.039, 15.756], [4.741, 9.444, 18.225], [6.65, 8.633, 15.168], [4.814, 10.28, 14.324], [0.699, 2.526, 13.913], [1.219, 9.351, 18.379], [6.858, 2.222, 15.04], [8.842, 0.914, 12.325], [2.601, 2.356, 16.035], [8.913, 10.225, 14.828], [10.207, 0.228, 16.011], [0.358, 4.994, 16.305], [1.721, 6.512, 10.722], [6.286, 8.003, 17.91], [7.693, 10.488, 20.062], [1.763, 3.815, 14.942], [7.342, 2.614, 11.942], [2.465, 6.598, 19.378], [10.505, 6.915, 12.449], [4.112, 3.04, 13.237], [4.533, 8.623, 13.018], [0.755, 0.4, 19.76], [9.382, 2.676, 13.602], [4.448, 0.2, 20.012]]}, "run_times": ["melt and quench of 2 cells with the learned potential PET-MAD, 64 runs (166 atoms): 2,570 to 5,156 s each on 4 vCPUs (AMD EPYC, Intel Xeon).", "r²SCAN relaxation, 128 runs (166 atoms): 388 to 4,850 s each on 16 vCPUs (AMD EPYC, Intel Xeon).", "HSE06 single point, 4 runs (166 atoms): 879 to 1,239 s each on 16 vCPUs (AMD EPYC, Intel Xeon)."]}